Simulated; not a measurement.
{"formula": "Cs3Na2HgF9", "space_group": "P-3m1", "property": "electric field gradients and quadrupole couplings", "method": {"name": "r²SCAN", "program": "dft", "known_error": "These runs use the DFT code's usual PAW data, as the ground state did."}, "notes": ["The gradients are for atoms at rest. Vzz is the tensor's principal value of largest size. A coupling is the size of eQVzz/h, for the isotope's tabulated quadrupole moment Q (Stone, IAEA, INDC(NDS)-0833, 2021). A site's number counts its element's sites in the structure's order.", "Spin–orbit coupling is left out, which can move the gradients at and beside Hg. In our tests it moved some heavy elements' by next to nothing, and Bi's in Bi₂Se₃ by over half.", "We haven't compared a gradient at Hg with measurement, so the known error doesn't cover it.", "The gradients are those of the magnetic state, whose order, uneven filling of the orbitals or slight distortion can give a site a gradient or an asymmetry that the structure's symmetry forbids. Where it makes a site's atoms differ, the largest is given. An NQR line leaves out the hyperfine field of that order, which would split it.", "The remaining notes are on the crystal's structure and ground state.", "Without a U, r²SCAN can turn an insulating oxide or halide with moments into a metal.", "r²SCAN can give a metal moments that are too large, or that the real one lacks, and can choose the wrong order."], "caution": "Some of these results are doubtful; see the notes after them.", "values": {"sites": {"Cs1": {"Vzz_1e21_V_per_m2": 6.58, "asymmetry": 0.0, "isotope": "133Cs", "quadrupole_coupling_size_MHz": 0.546, "highest_NQR_line_MHz": 0.117}, "Cs2": {"Vzz_1e21_V_per_m2": -3.51, "asymmetry": 0.0, "isotope": "133Cs", "quadrupole_coupling_size_MHz": 0.291, "highest_NQR_line_MHz": 0.062}, "Na": {"Vzz_1e21_V_per_m2": 0.28, "asymmetry": 0.0, "isotope": "23Na", "quadrupole_coupling_size_MHz": 0.701, "highest_NQR_line_MHz": 0.35}, "Hg": {"Vzz_1e21_V_per_m2": 0.82, "asymmetry": 0.0, "Vzz_axis": "along c", "isotope": "201Hg", "quadrupole_coupling_size_MHz": 7.68, "highest_NQR_line_MHz": 3.84}, "F1": {"Vzz_1e21_V_per_m2": -0.9, "asymmetry": 0.46}, "F2": {"Vzz_1e21_V_per_m2": 19.3, "asymmetry": 0.0}}}, "structure": {"cell": {"a": 6.349, "c": 7.807}, "sites": [["Cs", "1a", 0, 0, 0], ["Cs", "2d", "1/3", "2/3", 0.3016], ["Na", "2d", "1/3", "2/3", 0.843], ["Hg", "1b", 0, 0, 0.5], ["F", "3e", 0.5, 0, 0], ["F", "6i", 0.1579, 0.8421, 0.6537]], "relaxed_in": "r²SCAN", "starting_structure": "a calculated one from the Alexandria database"}, "ground_state": {"method": "r²SCAN", "program": "dft", "energy_above_hull_meV_per_atom": 10, "magnetic_order": "ferromagnetic"}, "notes_on_the_results": {"notes": ["At Cs1, Cs2, Na, F1 and F2, a coarser mesh of k-points may change the gradient by up to a quarter, or by 0.04 × 10²¹ V/m² where it is small.", "The remaining notes are on the crystal's structure and ground state.", "The Hg ions lie on a symmetry axis and, by a rough count from the net moment, may have their d level partly filled. Uniform strains that split it led to no clearly lower state, but no run started from a Jahn–Teller distortion that alternates from ion to ion. So r²SCAN could have missed a gap that needs such a distortion, or an order of the orbitals or charges.", "The ground state's Fermi level lies about 0.2 eV below a gap of about 4.5 eV, with 2 holes between them for every 15 atoms."]}, "run_times": {"this_property": ["r²SCAN single point with electric field gradients (15 atoms, 800 k-points, spin-polarised): 50 s on 16 vCPUs (Intel Xeon).", "r²SCAN single point with electric field gradients on a coarser k-mesh as a check (15 atoms, 448 k-points, spin-polarised): 2.7 min on 4 vCPUs (Intel Xeon).", "Together these used 24 vCPU-minutes."]}}